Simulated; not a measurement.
{"formula": "Hf5IrZn4", "space_group": "P4/mmm", "property": "orbital make-up of the electronic states", "method": {"name": "r²SCAN, with Löwdin's projections of the states", "program": "our DFT code", "known_error": "In our tests on 61 crystals, our DFT code and VASP agreed within 0.05 eV on a centre and 1 point on a share nine times in ten, but another choice of orbitals often changes a share by 10 to 60% of itself, and typically moves a centre by 0.1 eV, or by 0.3 for an early metal's d and 0.7 for a metal's p."}, "notes": ["Our DFT code projects the states on free atoms' orbitals, made orthogonal by Löwdin's method, and our own script averages over energy, so counts and shares are approximate.", "A shell's centre is the mean energy of the middle 80% of its filled states, over all its element's atoms, and its marks are the means around their 10% and 90% points. Its count includes its share of the bonds, so a formally empty shell has one too.", "In our tests against measurement (in arXiv:1505.05245 and arXiv:2007.11150), r²SCAN put the d states of Zn and Cd 1.6 to 3.2 eV too high.", "Energies are from the Fermi level, and states are counted down to −12 eV, or −17 for Hf 5d and Zn 3d. A shell may have gaps between its marks, so its centre is a mean and needn't be a level. Weight in a distant band can pull a mark far out, and the centre too.", "Densities of states are of both spins, and are converged to about 5%, except beside narrow peaks and in dips. Those at the Fermi level are averaged over about 0.1 eV, so beside a steep edge they take in its tail.", "The rest of the states lies in shells that aren't named, such as most elements' outer s, or in no orbital, as between the atoms. Most metals' empty p shells aren't projected on, so their neighbours' counts and shares take in part of that weight.", "These states are calculated without spin–orbit coupling, which would split Hf 5d and Ir 5d."], "values": {"filled_shells": {"Hf 5d": {"electrons_per_atom": 3.4, "centre_eV": -2.44, "lower_mark_eV": -5.8, "upper_mark_eV": -0.6}, "Ir 5d": {"electrons_per_atom": 8.0, "centre_eV": -3.65, "lower_mark_eV": -5.1, "upper_mark_eV": -1.6}, "Zn 3d": {"electrons_per_atom": 9.9, "centre_eV": -7.62, "lower_mark_eV": -7.8, "upper_mark_eV": -7.4}}, "states_at_the_fermi_level_per_eV_per_atom": 0.34, "mean_states_per_eV_per_atom_in_ranges_from_the_fermi_level": {"−1.5 to 0 eV": 0.6, "−0.3 to 0 eV": 0.35, "0 to 0.3 eV": 0.46, "0 to 1.5 eV": 0.72}, "shares_at_the_fermi_level_percent": {"Hf 5d": 66, "Ir 5d": 16, "Zn 3d": 1, "the rest": 17}, "states_at_the_fermi_level_per_eV_per_atom_of_its_element": {"Hf 5d": 0.44, "Ir 5d": 0.54, "Zn 3d": 0.008}}, "structure": {"cell": {"a": 3.307, "c": 16.094}, "sites": [["Hf", "1a", 0, 0, 0], ["Hf", "2g", 0, 0, 0.2009], ["Hf", "2g", 0, 0, 0.4026], ["Ir", "1d", 0.5, 0.5, 0.5], ["Zn", "2h", 0.5, 0.5, 0.1], ["Zn", "2h", 0.5, 0.5, 0.3003]], "relaxed_in": "r²SCAN", "starting_structure": "a calculated one from the Alexandria database"}, "ground_state": {"method": "r²SCAN", "program": "our DFT code", "energy_above_hull_meV_per_atom": 45, "magnetic_order": "none"}, "notes_on_the_results": {"notes": ["Within 1.5 eV of the Fermi level the density of states, per eV and atom and averaged over about 0.1 eV, is highest (0.91) at the upper end of that range. Within 1.5 eV of the Fermi level it is lowest (0.32) at −0.05 eV."]}, "run_times": {"this_property": ["Our DFT code, r²SCAN single point with density of states (10 atoms, 363 k-points, 1,600-point k-mesh for the density of states): 29 s on 16 vCPUs (Intel Xeon)."]}}